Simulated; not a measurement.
{"pair": "Se–Bi", "atomic_numbers": [34, 83], "series": ["Short-range repulsion between Se and another atom", "Short-range repulsion between Bi and another atom"], "about": "The energy of two neutral atoms as they're pushed together, over that of the separate atoms in the same method. It sets how an ion scatters and slows in plasma etching, sputtering and implantation. Each value is that of the lowest electronic state found with the nuclei at rest. A real collision can be too fast to stay in that state, and can eject electrons, and in a solid the neighbours change the last few eV.", "method": "All-electron calculations in PySCF, spin-unrestricted, with scalar relativity (spin-free X2C), Gaussian nuclei, density fitting and no spin–orbit coupling. The basis is Dyall's uncontracted all-electron triple-zeta one, to which we added even-tempered diffuse functions, and d and f functions in its gaps. It has no counterpoise correction. Of the functionals, r²SCAN is the main one, and only ωB97M-V has a term for dispersion.", "search": "At each distance r²SCAN searched the spins and the numbers of filled σ, π, δ and φ orbitals, in the like double-zeta basis, with real orbitals and the symmetry C2v. It moved one electron at a time, tried the neighbouring distances' configurations and orbitals, and tried opposite spins on the two atoms. The other methods ranked up to twelve of its configurations within 2 eV of its lowest, in that basis. Its own lowest few and each of theirs were then run in the triple-zeta basis, where each method gives its lowest. They all start from r²SCAN's orbitals, so they can miss a state that it puts higher or lacks, as where Hartree–Fock would part the two spins further, or slide into another of the same symmetry. No solution's stability was tested, so one may be a saddle point, and too high. For each free atom, up to eight within 2 eV were run in every method. A d-block atom was also run from every high-spin filling of its s and d orbitals, and of their hybrids. Under about 100 eV, Hartree–Fock then made a like search of its own for the pair, and gives the lower of its two results. MP2 and CCSD(T) weren't run on that search's states.", "correlated_methods": "CCSD(T) is unrestricted MP2 in the triple-zeta basis, plus the difference between CCSD(T) and MP2 in the double-zeta one, without its highest empty orbitals. For the pair it's the lowest over the configurations that are lowest in r²SCAN, ωB97M-V or MP2. A run with an amplitude over 0.6 has broken down, and isn't counted, for the pair or for an atom. CCSD(T) also needs the same Hartree–Fock determinant in both bases. So under 100 eV it isn't given where a jump in the difference between their MP2 correlation energies suggests otherwise, as at about 0.2% of points. MP2 and CCSD(T) correlate the outer 31 of the 117 electrons, and are given only at distances where a gap still lies between those and the rest. In MP2 tests of four heavy pairs that freeze shallow shells, that raised the repulsion by up to 4% at 20 to 110 eV, and by up to 16% at a few eV.", "formulas": "ZBL, Kr–C and Molière aren't calculations of this pair. They're the general screened Coulomb formulas that simulators of sputtering and implantation use, with the last two on Firsov's screening length, as in SDTrimSP's manual (Mutzke et al., report IPP 2019-02).", "numerical_checks": "A sample of 89 pairs was searched again, about twice as widely. Atoms with open d shells are the hardest to search, and there is one such atom in 39 of those pairs, and two in 14. Of the sample's 1845 distances, the second search was over 0.05 eV lower at 5 (at worst by 0.08 eV, for Mg–La at 2.2 Å, or 4% of its energy of 2.11 eV), and the first at 4 (at worst by 0.12 eV, for Br–Zr at 2 Å, or 7.1% of its energy of -1.67 eV). At 24 test geometries of 12 pairs, a much finer grid, exact integrals on the same density, and dropping fewer nearly dependent functions each moved r²SCAN's repulsion by at most 0.004 eV, and at most 0.7%.", "lab_check": "This sort of pair hasn't been checked against measurements, which we have only for pairs of noble gases. Pairs of noble gases missed our check against 26 curves of 14 pairs, which were fitted to the scattering of fast beams between 1954 and 1974, and mostly come from one review (Leonas, Sov. Phys. Usp. 15, 266 (1973)). At the middles of those curves, from 0.4 to 78 eV, r²SCAN's closest approach is off by a mean 5.4% (the mark was 5%, the signed mean is +3.7% and the worst 13%), CCSD(T)'s by 5.4% and the ZBL formula's by 9.7%. In its changes between pairs, of a mean 0.61 Å, r²SCAN is off by 21% (the mark was a third), with the right sign in 219 of the 222 over 0.1 Å.", "doubts": ["All the methods lack spin–orbit coupling, which is strong in Bi. In rough tests of six pairs with W, Pt, Pb or Bi (smeared r²SCAN without spin, in the double-zeta basis), it raised the repulsion by 8 to 48% at 2 to 5 eV, and moved it by up to 5% near 35 eV, and by at most 0.6% over 200 eV. So the last few eV are probably too low, and the free atom's spin needn't be the real one's."], "free_atoms_in_r²SCAN": {"Se": {"spin": 2, "highest_filled_level_eV": -5.98}, "Bi": {"spin": 3, "highest_filled_level_eV": -5.56}}, "energies_eV": [{"distance_Å": 0.35, "r²SCAN": 9682.8, "LDA": 9658.1, "PBE0": 9676.6, "ωB97M-V": 9681.7, "Hartree–Fock": 9697.1, "ZBL": 10467.9, "Kr–C": 9365.6, "Molière": 10711.6}, {"distance_Å": 0.4, "r²SCAN": 6696.8, "LDA": 6676.3, "PBE0": 6692.2, "ωB97M-V": 6696.7, "Hartree–Fock": 6710.7, "ZBL": 7199.5, "Kr–C": 6376.9, "Molière": 7629.8}, {"distance_Å": 0.45, "r²SCAN": 4727.5, "LDA": 4709.5, "PBE0": 4723.5, "ωB97M-V": 4727.4, "Hartree–Fock": 4740.1, "ZBL": 5092.1, "Kr–C": 4460.2, "Molière": 5548.7}, {"distance_Å": 0.5, "r²SCAN": 3372.6, "LDA": 3358.2, "PBE0": 3369.3, "ωB97M-V": 3372.6, "Hartree–Fock": 3380.1, "ZBL": 3684.1, "Kr–C": 3189.7, "Molière": 4097.3}, {"distance_Å": 0.6, "r²SCAN": 1821.4, "LDA": 1811.1, "PBE0": 1819.4, "ωB97M-V": 1821.7, "Hartree–Fock": 1827.3, "ZBL": 2032.5, "Kr–C": 1719.8, "Molière": 2308.0}, {"distance_Å": 0.7, "r²SCAN": 1062.9, "LDA": 1054.7, "PBE0": 1061.6, "ωB97M-V": 1063.2, "Hartree–Fock": 1069.5, "ZBL": 1182.1, "Kr–C": 977.9, "Molière": 1340.2}, {"distance_Å": 0.8, "r²SCAN": 645.6, "LDA": 638.7, "PBE0": 644.6, "ωB97M-V": 645.9, "Hartree–Fock": 651.9, "MP2": 648.0, "CCSD(T)": 648.8, "ZBL": 715.1, "Kr–C": 577.6, "Molière": 794.9}, {"distance_Å": 0.9, "r²SCAN": 398.1, "LDA": 392.5, "PBE0": 397.4, "ωB97M-V": 398.3, "Hartree–Fock": 403.4, "MP2": 398.8, "CCSD(T)": 399.7, "ZBL": 446.3, "Kr–C": 350.6, "Molière": 479.1}, {"distance_Å": 1.0, "r²SCAN": 249.6, "LDA": 245.1, "PBE0": 249.1, "ωB97M-V": 249.8, "Hartree–Fock": 254.1, "MP2": 249.5, "CCSD(T)": 250.3, "ZBL": 286.0, "Kr–C": 217.2, "Molière": 292.4}, {"distance_Å": 1.1, "r²SCAN": 159.9, "LDA": 156.1, "PBE0": 159.5, "ωB97M-V": 160.0, "Hartree–Fock": 163.8, "MP2": 159.4, "CCSD(T)": 160.2, "ZBL": 187.5, "Kr–C": 136.6, "Molière": 180.2}, {"distance_Å": 1.2, "r²SCAN": 104.3, "LDA": 101.0, "PBE0": 104.0, "ωB97M-V": 104.4, "Hartree–Fock": 107.9, "MP2": 103.7, "CCSD(T)": 104.5, "ZBL": 125.5, "Kr–C": 86.87, "Molière": 112.0}, {"distance_Å": 1.3, "r²SCAN": 68.68, "LDA": 65.81, "PBE0": 68.45, "ωB97M-V": 68.73, "Hartree–Fock": 72.07, "MP2": 68.12, "CCSD(T)": 68.82, "ZBL": 85.56, "Kr–C": 55.75, "Molière": 70.13}, {"distance_Å": 1.4, "r²SCAN": 45.15, "LDA": 42.58, "PBE0": 44.95, "ωB97M-V": 45.16, "Hartree–Fock": 48.37, "MP2": 44.65, "CCSD(T)": 45.3, "ZBL": 59.34, "Kr–C": 36.04, "Molière": 44.16}, {"distance_Å": 1.5, "r²SCAN": 29.23, "LDA": 26.92, "PBE0": 29.06, "ωB97M-V": 29.21, "Hartree–Fock": 32.28, "MP2": 28.81, "CCSD(T)": 29.39, "ZBL": 41.8, "Kr–C": 23.44, "Molière": 27.95}, {"distance_Å": 1.6, "r²SCAN": 18.31, "LDA": 16.24, "PBE0": 18.17, "ωB97M-V": 18.29, "Hartree–Fock": 21.22, "MP2": 17.99, "CCSD(T)": 18.5, "ZBL": 29.85, "Kr–C": 15.32, "Molière": 17.77}, {"distance_Å": 1.8, "r²SCAN": 5.684, "LDA": 3.955, "PBE0": 5.588, "ωB97M-V": 5.679, "Hartree–Fock": 8.358, "MP2": 5.522, "CCSD(T)": 5.899, "ZBL": 15.78, "Kr–C": 6.622, "Molière": 7.262}, {"distance_Å": 2.0, "r²SCAN": -0.049, "LDA": -1.555, "PBE0": -0.098, "ωB97M-V": 0.009, "Hartree–Fock": 2.533, "MP2": -0.068, "CCSD(T)": 0.193, "ZBL": 8.675, "Kr–C": 2.9, "Molière": 3.005}, {"distance_Å": 2.2, "r²SCAN": -2.341, "LDA": -3.721, "PBE0": -2.345, "ωB97M-V": -2.189, "Hartree–Fock": 0.234, "MP2": -2.035, "CCSD(T)": -2.057, "ZBL": 4.911, "Kr–C": 1.283, "Molière": 1.256}], "closest_approach": {"about": "The turning point of a head-on collision with that energy in the centre-of-mass frame, by interpolating each method's energies.", "values": [{"energy_eV": 1, "distance_Å": {"r²SCAN": 1.947, "LDA": 1.886, "PBE0": 1.944, "ωB97M-V": 1.948, "Hartree–Fock": 2.094, "MP2": 1.942, "CCSD(T)": 1.958, "ZBL": 2.798, "Kr–C": 2.262, "Molière": 2.253}, "formulas'_errors_in_%_of_r²SCAN's_distance": {"ZBL": 43.7, "Kr–C": 16.2, "Molière": 15.7}, "of_the_methods_but_Hartree–Fock": {"spread_in_%_of_r²SCAN's_distance": 3.7, "against_ZBL": "all stop the atoms closer together"}}, {"energy_eV": 3, "distance_Å": {"r²SCAN": 1.873, "LDA": 1.825, "PBE0": 1.871, "ωB97M-V": 1.873, "Hartree–Fock": 1.977, "MP2": 1.868, "CCSD(T)": 1.88, "ZBL": 2.38, "Kr–C": 1.992, "Molière": 2.0}, "formulas'_errors_in_%_of_r²SCAN's_distance": {"ZBL": 27.1, "Kr–C": 6.3, "Molière": 6.8}, "of_the_methods_but_Hartree–Fock": {"spread_in_%_of_r²SCAN's_distance": 2.9, "against_ZBL": "all stop the atoms closer together"}}, {"energy_eV": 10, "distance_Å": {"r²SCAN": 1.713, "LDA": 1.682, "PBE0": 1.711, "ωB97M-V": 1.712, "Hartree–Fock": 1.765, "MP2": 1.709, "CCSD(T)": 1.716, "ZBL": 1.951, "Kr–C": 1.701, "Molière": 1.728}, "formulas'_errors_in_%_of_r²SCAN's_distance": {"ZBL": 13.9, "Kr–C": -0.7, "Molière": 0.9}, "of_the_methods_but_Hartree–Fock": {"spread_in_%_of_r²SCAN's_distance": 2.0, "against_ZBL": "all stop the atoms closer together"}}, {"energy_eV": 30, "distance_Å": {"r²SCAN": 1.494, "LDA": 1.477, "PBE0": 1.493, "ωB97M-V": 1.494, "Hartree–Fock": 1.518, "MP2": 1.491, "CCSD(T)": 1.495, "ZBL": 1.599, "Kr–C": 1.442, "Molière": 1.484}, "formulas'_errors_in_%_of_r²SCAN's_distance": {"ZBL": 7.0, "Kr–C": -3.5, "Molière": -0.7}, "of_the_methods_but_Hartree–Fock": {"spread_in_%_of_r²SCAN's_distance": 1.2, "against_ZBL": "all stop the atoms closer together"}}, {"energy_eV": 100, "distance_Å": {"r²SCAN": 1.21, "LDA": 1.202, "PBE0": 1.209, "ωB97M-V": 1.21, "Hartree–Fock": 1.219, "MP2": 1.209, "CCSD(T)": 1.21, "ZBL": 1.259, "Kr–C": 1.169, "Molière": 1.224}, "formulas'_errors_in_%_of_r²SCAN's_distance": {"ZBL": 4.0, "Kr–C": -3.4, "Molière": 1.2}, "of_the_methods_but_Hartree–Fock": {"spread_in_%_of_r²SCAN's_distance": 0.7, "against_ZBL": "all stop the atoms closer together"}}, {"energy_eV": 300, "distance_Å": {"r²SCAN": 0.96, "LDA": 0.957, "PBE0": 0.96, "ωB97M-V": 0.96, "Hartree–Fock": 0.964, "MP2": 0.96, "CCSD(T)": 0.961, "ZBL": 0.989, "Kr–C": 0.932, "Molière": 0.995}, "formulas'_errors_in_%_of_r²SCAN's_distance": {"ZBL": 3.0, "Kr–C": -2.9, "Molière": 3.6}, "of_the_methods_but_Hartree–Fock": {"spread_in_%_of_r²SCAN's_distance": 0.4, "against_ZBL": "all stop the atoms closer together"}}, {"energy_eV": 1000, "distance_Å": {"r²SCAN": 0.712, "LDA": 0.71, "PBE0": 0.712, "ωB97M-V": 0.712, "Hartree–Fock": 0.713, "ZBL": 0.733, "Kr–C": 0.696, "Molière": 0.756}, "formulas'_errors_in_%_of_r²SCAN's_distance": {"ZBL": 2.9, "Kr–C": -2.2, "Molière": 6.1}, "of_the_methods_but_Hartree–Fock": {"spread_in_%_of_r²SCAN's_distance": 0.2, "against_ZBL": "all stop the atoms closer together"}}, {"energy_eV": 3000, "distance_Å": {"r²SCAN": 0.518, "LDA": 0.517, "PBE0": 0.518, "ωB97M-V": 0.518, "Hartree–Fock": 0.518, "ZBL": 0.533, "Kr–C": 0.509, "Molière": 0.554}, "formulas'_errors_in_%_of_r²SCAN's_distance": {"ZBL": 3.0, "Kr–C": -1.6, "Molière": 6.9}, "of_the_methods_but_Hartree–Fock": {"spread_in_%_of_r²SCAN's_distance": 0.1, "against_ZBL": "all stop the atoms closer together"}}]}, "momentum_transfer_cross_section": {"about": "The classical scattering integral of 1 − cos θ over the impact area, at that energy in the centre-of-mass frame, by our own quadrature. A calculated curve counts only where it's positive, so the pair's attraction is left out. The nuclear stopping is the energy that the moving atom loses to one at rest, integrated over the impact area, and so is that area times half its loss in a head-on collision. It's for the elements' mean masses, and leaves out electronic stopping.", "values": [{"energy_eV": 100, "area_Å²": {"r²SCAN": 5.31, "LDA": 5.24, "PBE0": 5.31, "ωB97M-V": 5.31, "Hartree–Fock": 5.39, "MP2": 5.3, "CCSD(T)": 5.32, "ZBL": 5.73, "Kr–C": 4.87, "Molière": 5.27}, "formulas'_errors_in_%_of_r²SCAN's_area": {"ZBL": 7.9, "Kr–C": -8.4, "Molière": -0.7}, "nuclear_stopping": {"Se on Bi": {"energy_in_the_laboratory_eV": 138, "eV_Å²": {"r²SCAN": 291.0, "ZBL": 314.0}}, "Bi on Se": {"energy_in_the_laboratory_eV": 365, "eV_Å²": {"r²SCAN": 771.0, "ZBL": 832.0}}}}, {"energy_eV": 300, "area_Å²": {"r²SCAN": 3.41, "LDA": 3.38, "PBE0": 3.4, "ωB97M-V": 3.41, "Hartree–Fock": 3.43, "MP2": 3.4, "CCSD(T)": 3.41, "ZBL": 3.6, "Kr–C": 3.18, "Molière": 3.57}, "formulas'_errors_in_%_of_r²SCAN's_area": {"ZBL": 5.8, "Kr–C": -6.6, "Molière": 4.8}, "nuclear_stopping": {"Se on Bi": {"energy_in_the_laboratory_eV": 413, "eV_Å²": {"r²SCAN": 560.0, "ZBL": 593.0}}, "Bi on Se": {"energy_in_the_laboratory_eV": 1094, "eV_Å²": {"r²SCAN": 1480.0, "ZBL": 1570.0}}}}, {"energy_eV": 1000, "area_Å²": {"r²SCAN": 1.94, "LDA": 1.93, "PBE0": 1.94, "ωB97M-V": 1.94, "Hartree–Fock": 1.95, "ZBL": 2.04, "Kr–C": 1.84, "Molière": 2.14}, "formulas'_errors_in_%_of_r²SCAN's_area": {"ZBL": 5.1, "Kr–C": -5.4, "Molière": 10.4}, "nuclear_stopping": {"Se on Bi": {"energy_in_the_laboratory_eV": 1378, "eV_Å²": {"r²SCAN": 1060.0, "ZBL": 1120.0}}, "Bi on Se": {"energy_in_the_laboratory_eV": 3646, "eV_Å²": {"r²SCAN": 2820.0, "ZBL": 2960.0}}}}, {"energy_eV": 3000, "area_Å²": {"r²SCAN": 1.06, "LDA": 1.05, "PBE0": 1.06, "ωB97M-V": 1.06, "Hartree–Fock": 1.06, "ZBL": 1.12, "Kr–C": 1.02, "Molière": 1.21}, "formulas'_errors_in_%_of_r²SCAN's_area": {"ZBL": 6.1, "Kr–C": -3.5, "Molière": 14.5}, "nuclear_stopping": {"Se on Bi": {"energy_in_the_laboratory_eV": 4134, "eV_Å²": {"r²SCAN": 1740.0, "ZBL": 1850.0}}, "Bi on Se": {"energy_in_the_laboratory_eV": 10939, "eV_Å²": {"r²SCAN": 4610.0, "ZBL": 4890.0}}}}]}, "electronic_states": {"about": "In r²SCAN. The screening is the energy as a share of the bare nuclei's repulsion. The spin is the excess of electrons with one spin over those with the other, or 2S. Where S² is well over S(S + 1), the determinant mixes several spin states, and its spin needn't be the true ground state's. Other methods' spins are given where their lowest configuration's differs. A dipole is positive if the second atom's end is. The next configuration's energy is over the lowest's, and is given only where one that was run lies within 1 eV. It has to differ in its numbers of σ, π, δ or φ electrons, or of doubly filled orbitals.", "values": [{"distance_Å": 0.35, "screening": 0.0834, "electrons": "40 σ, 48 π, 21 δ, 8 φ", "spin": 1, "S²": 0.75, "highest_filled_level_eV": -4.09, "dipole_D": -3.34, "next_configuration_eV": 0.55, "starts_tried": 22}, {"distance_Å": 0.4, "screening": 0.0659, "electrons": "41 σ, 48 π, 21 δ, 7 φ", "spin": 3, "S²": 3.76, "highest_filled_level_eV": -3.38, "dipole_D": -2.02, "starts_tried": 27}, {"distance_Å": 0.45, "screening": 0.0524, "electrons": "42 σ, 48 π, 21 δ, 6 φ", "spin": 3, "S²": 3.77, "highest_filled_level_eV": -3.24, "dipole_D": 2.09, "next_configuration_eV": 0.49, "starts_tried": 23}, {"distance_Å": 0.5, "screening": 0.0415, "electrons": "42 σ, 49 π, 22 δ, 4 φ", "spin": 3, "S²": 3.85, "highest_filled_level_eV": -2.93, "dipole_D": 3.76, "spin_in_other_methods": {"Hartree–Fock": 5}, "next_configuration_eV": 0.19, "starts_tried": 24}, {"distance_Å": 0.6, "screening": 0.0269, "electrons": "43 σ, 49 π, 21 δ, 4 φ", "spin": 3, "S²": 3.81, "highest_filled_level_eV": -3.14, "dipole_D": 1.23, "spin_in_other_methods": {"Hartree–Fock": 5}, "next_configuration_eV": 0.1, "starts_tried": 29}, {"distance_Å": 0.7, "screening": 0.0183, "electrons": "43 σ, 50 π, 20 δ, 4 φ", "spin": 3, "S²": 3.76, "highest_filled_level_eV": -2.73, "dipole_D": -1.47, "spin_in_other_methods": {"ωB97M-V": 1, "Hartree–Fock": 1}, "next_configuration_eV": 0.14, "starts_tried": 22}, {"distance_Å": 0.8, "screening": 0.0127, "electrons": "44 σ, 49 π, 20 δ, 4 φ", "spin": 1, "S²": 0.78, "highest_filled_level_eV": -2.42, "dipole_D": -2.07, "next_configuration_eV": 0.3, "starts_tried": 17}, {"distance_Å": 0.9, "screening": 0.00882, "electrons": "44 σ, 49 π, 20 δ, 4 φ", "spin": 1, "S²": 0.77, "highest_filled_level_eV": -2.31, "dipole_D": -1.51, "next_configuration_eV": 0.84, "starts_tried": 14}, {"distance_Å": 1.0, "screening": 0.00614, "electrons": "44 σ, 49 π, 20 δ, 4 φ", "spin": 1, "S²": 0.76, "highest_filled_level_eV": -2.34, "dipole_D": -1.1, "starts_tried": 13}, {"distance_Å": 1.1, "screening": 0.00433, "electrons": "44 σ, 49 π, 20 δ, 4 φ", "spin": 1, "S²": 0.76, "highest_filled_level_eV": -2.46, "dipole_D": -0.88, "starts_tried": 12}, {"distance_Å": 1.2, "screening": 0.00308, "electrons": "44 σ, 49 π, 20 δ, 4 φ", "spin": 1, "S²": 0.76, "highest_filled_level_eV": -2.61, "dipole_D": -0.79, "starts_tried": 22}, {"distance_Å": 1.3, "screening": 0.0022, "electrons": "44 σ, 49 π, 20 δ, 4 φ", "spin": 1, "S²": 0.76, "highest_filled_level_eV": -2.76, "dipole_D": -0.75, "starts_tried": 22}, {"distance_Å": 1.4, "screening": 0.00156, "electrons": "44 σ, 49 π, 20 δ, 4 φ", "spin": 1, "S²": 0.76, "highest_filled_level_eV": -2.9, "dipole_D": -0.68, "starts_tried": 18}, {"distance_Å": 1.5, "screening": 0.00108, "electrons": "44 σ, 49 π, 20 δ, 4 φ", "spin": 1, "S²": 0.76, "highest_filled_level_eV": -3.04, "dipole_D": -0.53, "starts_tried": 18}, {"distance_Å": 1.6, "screening": 0.000721, "electrons": "44 σ, 49 π, 20 δ, 4 φ", "spin": 1, "S²": 0.76, "highest_filled_level_eV": -3.18, "dipole_D": -0.31, "starts_tried": 16}, {"distance_Å": 1.8, "screening": 0.000252, "electrons": "44 σ, 49 π, 20 δ, 4 φ", "spin": 1, "S²": 0.76, "highest_filled_level_eV": -3.52, "dipole_D": 0.32, "starts_tried": 13}, {"distance_Å": 2.0, "screening": -2.39e-06, "electrons": "44 σ, 49 π, 20 δ, 4 φ", "spin": 1, "S²": 0.76, "highest_filled_level_eV": -3.88, "dipole_D": 1.07, "starts_tried": 17}, {"distance_Å": 2.2, "screening": -0.000127, "electrons": "44 σ, 49 π, 20 δ, 4 φ", "spin": 1, "S²": 0.76, "highest_filled_level_eV": -4.25, "dipole_D": 1.82, "starts_tried": 26}]}, "convergence_with_the_basis": [{"distance_Å": 0.5, "r²SCAN_eV": {"double_zeta": 3405.2, "triple_zeta": 3372.6, "quadruple_zeta": 3368.2}, "triple_over_quadruple_in_%": 0.1}, {"distance_Å": 1.0, "r²SCAN_eV": {"double_zeta": 252.0, "triple_zeta": 249.6, "quadruple_zeta": 248.7}, "triple_over_quadruple_in_%": 0.4}, {"distance_Å": 1.5, "r²SCAN_eV": {"double_zeta": 29.51, "triple_zeta": 29.23, "quadruple_zeta": 29.1}, "triple_over_quadruple_in_%": 0.4}, {"distance_Å": 1.8, "r²SCAN_eV": {"double_zeta": 5.765, "triple_zeta": 5.684, "quadruple_zeta": 5.632}, "triple_over_quadruple_in_%": 0.9}], "against_VASP": {"about": "How close VASP's PAW files can come. These are other runs than those above: r²SCAN without spin and with Fermi smearing of 0.3 eV, for the pair and its atoms, so that both codes treat spin and occupations alike. The values are free energies. VASP had its PBE-made files, a cubic box of 11 Å and the stated cutoff. Its error is against PySCF with all electrons, and includes those of its frozen cores, its overlapping spheres, its cutoff and its box, and that of PySCF's basis. The box's reached 3.5% in tests with Cs, at 3 eV. VASP's error is given as a percentage only where the all-electron repulsion is over 3 eV. A null is a run that didn't converge or finish, as VASP's may not where its spheres overlap far.", "values": [{"distance_Å": 1.1, "all_electrons_eV": 158.6, "VASP_eV": {"Se and Bi at 400 eV": 127.3, "Se and Bi_d at 400 eV": 143.8, "Se_sv_GW and Bi_sv_GW at 900 eV": 168.4}, "error_in_%": {"Se and Bi at 400 eV": -19.8, "Se and Bi_d at 400 eV": -9.4, "Se_sv_GW and Bi_sv_GW at 900 eV": 6.2}}, {"distance_Å": 1.2, "all_electrons_eV": 103.0, "VASP_eV": {"Se and Bi at 400 eV": 95.36, "Se and Bi_d at 400 eV": 101.8, "Se_sv_GW and Bi_sv_GW at 900 eV": 106.2}, "error_in_%": {"Se and Bi at 400 eV": -7.4, "Se and Bi_d at 400 eV": -1.2, "Se_sv_GW and Bi_sv_GW at 900 eV": 3.0}}, {"distance_Å": 1.3, "all_electrons_eV": 67.41, "VASP_eV": {"Se and Bi at 400 eV": 69.31, "Se and Bi_d at 400 eV": 70.15, "Se_sv_GW and Bi_sv_GW at 900 eV": 68.76}, "error_in_%": {"Se and Bi at 400 eV": 2.8, "Se and Bi_d at 400 eV": 4.1, "Se_sv_GW and Bi_sv_GW at 900 eV": 2.0}}, {"distance_Å": 1.4, "all_electrons_eV": 43.87, "VASP_eV": {"Se and Bi at 400 eV": 48.26, "Se and Bi_d at 400 eV": 46.49, "Se_sv_GW and Bi_sv_GW at 900 eV": 44.69}, "error_in_%": {"Se and Bi at 400 eV": 10.0, "Se and Bi_d at 400 eV": 6.0, "Se_sv_GW and Bi_sv_GW at 900 eV": 1.9}}, {"distance_Å": 1.5, "all_electrons_eV": 27.95, "VASP_eV": {"Se and Bi at 400 eV": 31.82, "Se and Bi_d at 400 eV": 29.45, "Se_sv_GW and Bi_sv_GW at 900 eV": 28.41}, "error_in_%": {"Se and Bi at 400 eV": 13.9, "Se and Bi_d at 400 eV": 5.4, "Se_sv_GW and Bi_sv_GW at 900 eV": 1.7}}, {"distance_Å": 1.6, "all_electrons_eV": 17.03, "VASP_eV": {"Se and Bi at 400 eV": 19.61, "Se and Bi_d at 400 eV": 17.67, "Se_sv_GW and Bi_sv_GW at 900 eV": 17.25}, "error_in_%": {"Se and Bi at 400 eV": 15.1, "Se and Bi_d at 400 eV": 3.8, "Se_sv_GW and Bi_sv_GW at 900 eV": 1.3}}, {"distance_Å": 1.8, "all_electrons_eV": 4.394, "VASP_eV": {"Se and Bi at 400 eV": 5.133, "Se and Bi_d at 400 eV": 4.444, "Se_sv_GW and Bi_sv_GW at 900 eV": 4.431}, "error_in_%": {"Se and Bi at 400 eV": 16.8, "Se and Bi_d at 400 eV": 1.1, "Se_sv_GW and Bi_sv_GW at 900 eV": 0.8}}, {"distance_Å": 2.0, "all_electrons_eV": -1.345, "VASP_eV": {"Se and Bi at 400 eV": -1.167, "Se and Bi_d at 400 eV": -1.355, "Se_sv_GW and Bi_sv_GW at 900 eV": -1.344}}, {"distance_Å": 2.2, "all_electrons_eV": -3.643, "VASP_eV": {"Se and Bi at 400 eV": -3.595, "Se and Bi_d at 400 eV": -3.655, "Se_sv_GW and Bi_sv_GW at 900 eV": -3.653}}, {"distance_Å": 2.4, "all_electrons_eV": -4.24, "VASP_eV": {"Se and Bi at 400 eV": -4.236, "Se and Bi_d at 400 eV": -4.251, "Se_sv_GW and Bi_sv_GW at 900 eV": -4.255}}]}, "run_times": ["a free atom's levels in PySCF, in r²SCAN and then Hartree–Fock, to choose its frozen core, 2 runs (1 atoms): 7 to 11 s each on 16 vCPUs (AMD EPYC, Intel Xeon).", "all-electron runs of a free atom in PySCF: a search of its configurations in r²SCAN, and then LDA, PBE0, ωB97M-V, Hartree–Fock, MP2 and CCSD(T), 2 runs (1 atoms): 25 to 89 s each on 16 vCPUs (AMD EPYC).", "all-electron runs of the pair at each distance in PySCF: a search of its configurations in r²SCAN, and then LDA, PBE0, ωB97M-V, Hartree–Fock, MP2 and CCSD(T) (2 atoms): 5,952 s on 32 vCPUs (AMD EPYC).", "a search of the pair's configurations, in all-electron Hartree–Fock in PySCF (2 atoms): 683 s on 32 vCPUs (AMD EPYC).", "all-electron r²SCAN single points without spin in PySCF, of the pair and its atoms (2 atoms): 198 s on 16 vCPUs (AMD EPYC)."]}